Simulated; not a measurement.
{"formula": "Rh2SnGe", "space_group": "Pmmn", "property": "optical response and colour of a metal", "method": {"name": "r²SCAN", "program": "dft", "known_error": "In our tests on 21 metals, its reflectance near 633 nm missed the measured one by 4 percentage points in the median, but by 19 to 28 in copper, TiN and AuAl₂, and in an earlier test by 38 in VN."}, "notes": ["The spectrum is that of independent particles, without local fields or spin–orbit coupling. The free electrons' damping isn't calculated, but taken as 0.1 eV. The transitions between bands are smeared by 0.1 eV, and their lifetimes, which would smooth peaks and dips, are left out.", "A reflectance is a flat surface's at normal incidence, and the colour is that of its mirror reflection in daylight. They and ε are means over polarisations. The film is free-standing and has that mean ε, and the sunlight is AM1.5G. The sphere is far smaller than the wavelength, and a value for a range is a mean over photon energy.", "The lowest plasmon is taken as the first energy at which ε₁ rises through zero with an ε₂ under 2, or under 5 if that zero is sharp. The strongest peak of energy loss can lie far higher. Over 8 eV ε₁ often grazes zero, so the plasmon can be many eV wide, and another zero could have counted. Its energy hasn't been tested against measurement."], "values": {"unscreened_plasma_energy_of_free_electrons_eV": 5.44, "least_unscreened_plasma_energy_over_polarisations_eV": 4.32, "polarisation_of_plasmon_and_onset": "along a", "lowest_plasmon_eV": 18.11, "interband_onset_eV": null, "reflectance_percent": {"450 nm": 48, "550 nm": 53, "633 nm": 56, "650 nm": 56}, "permittivity_at_633_nm": {"ε1": -3.2, "ε2": 18}, "interband_ε2": {"0.5 eV": 11, "0.75 eV": 11, "1 eV": 22, "1.25 eV": 28, "1.5 eV": 22, "2 eV": 16, "3 eV": 10, "5 eV": 12}, "plasmonic_quality_−ε1/ε2_at_633_nm": 0.18, "colour_CIELAB": {"L*": 78, "a*": 1, "b*": 5, "C*": 5}, "sunlight_absorbed_by_an_opaque_piece_percent": 44, "daylight_through_a_10_nm_film_percent": 31, "width_of_hyperbolic_range_eV": 0.0, "absorption_of_a_small_sphere_in_water_um2_per_um3": {"400 to 700 nm": 17, "700 to 1350 nm": 5.7}, "mean_interband_ε2_from_800_to_2500_nm": 20}, "structure": {"origin_choice": 2, "cell": {"a": 3.756, "b": 5.708, "c": 6.406}, "sites": [["Rh", "4e", 0.25, 0.5007, 0.2063], ["Sn", "2a", 0.25, 0.25, 0.5724], ["Ge", "2b", 0.25, 0.75, 0.8929]], "relaxed_in": "r²SCAN", "starting_structure": "a calculated one from the Open Quantum Materials Database"}, "ground_state": {"method": "r²SCAN", "program": "dft", "energy_above_hull_meV_per_atom": 10, "magnetic_order": "none"}, "notes_on_the_results": {"notes": ["The free electrons' plasma energy is 5.44 eV (6.2 along a, 4.3 along b and 5.7 along c). The plasmon is given for light polarised along a, where the crystal conducts best. That polarisation's ε₁ first rises through zero at 0.91 eV, but with an ε₂ of 37 that is too damped to count as a plasmon. The lowest zero that is sharp, or has little loss, is the plasmon at 18.11 eV.", "Up to 8 eV, the mean ε₂ of the transitions between bands has local peaks of 30 at 1.2 eV and 12 at 4.8 eV. For light polarised along a, the ε₂ of the transitions between bands is already over 1 at 0.3 eV, the lowest energy that is looked at, so no onset is given. A clear window, in which it stays under 1 just above the plasmon, is looked for only where the plasmon lies under 5 eV.", "At 633 nm, by axis, ε is −14 + 21i along a, 9.0 + 13i along b and −4.7 + 19i along c. Depending on the polarisation, it reflects 69% along a, 41% along b and 58% along c, a contrast of 28 points.", "Between 0.5 and 5 eV, a small sphere of it in water absorbs with its most prominent peak at 0.97 eV, where its cross-section for each volume is 8.8 μm² per μm³ and ε is −3.1 + 5.2i for the polarisation that absorbs most. By 5 eV that cross-section has risen further, to 42. The sphere's plasmon needs ε₁ near −3.5 and a small ε₂.", "From 1.10 eV to 3.38 eV, ε₁ is negative for one polarisation and positive for another, and that is the widest of several such stretches. But to count as hyperbolic it has to be larger in size than ε₂ in both, and no such range is 0.05 eV wide. Within that stretch it comes nearest at 2.24 eV, where ε is −11 + 13i along a, 8.8 + 12i along b and −2.3 + 14i along c.", "The remaining notes are on the crystal's structure and ground state.", "The crystal's relaxation began in space group P2_1/m with 8 atoms in the primitive cell, and ended within 0.03 Å of the higher symmetry of space group Pmmn.", "The crystal lies 10 meV per atom above another structure of this formula, one from Alexandria in space group P2_1/c."]}, "run_times": {"this_property": ["r²SCAN single point with independent-particle optics (8 atoms, 432 k-points, 216-point k-mesh for the optics, 126 bands, k·p interpolation between the k-points): 90 s on 4 vCPUs (AMD EPYC)."]}}